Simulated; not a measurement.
{"formula": "MnB2S4O16", "space_group": "P2_1/c", "property": "refractive index and optical absorption", "method": {"name": "r²SCAN+U by independent particles, moved to HSE06's gap, without excitons, local fields, phonons or spin–orbit coupling", "program": "dft", "known_error": "We have no test on magnets, and in our tests on 54 other crystals with direct gaps over 1.2 eV, it missed the refractive index measured below the gap by 3% on average."}, "notes": ["In a magnet one shift for all transitions is crude, and those within an ion's own shell, which colour many such crystals, are missing.", "The onsets share the error of HSE06's gap. We have no test on such salts of divalent manganese, and in our tests on ten ionic halides without moments, to which it gave 4 to 6 eV, HSE06 was 1.1 to 2.6 eV narrower than the measured band gap.", "Coordinates of k are in the reciprocal axes of the conventional cell.", "The remaining notes are on the crystal's structure and ground state.", "In our tests on oxides of divalent Mn or Ni, the gap in r²SCAN with a U was mostly too narrow, by up to 1.8 eV.", "r²SCAN+U can choose the wrong magnetic order, or give one to a crystal that really has none."], "caution": "Some of these results are doubtful; see the notes after them.", "structure": {"cell": {"a": 8.148, "b": 7.937, "c": 9.979, "beta": 119.12}, "sites": [["Mn", "2a", 0, 0, 0], ["B", "4e", 0.2792, 0.025, 0.6395], ["S", "4e", 0.0415, 0.5866, 0.8552], ["S", "4e", 0.4384, 0.1696, 0.1509], ["O", "4e", 0.0411, 0.744, 0.9264], ["O", "4e", 0.0671, 0.5965, 0.723], ["O", "4e", 0.1395, 0.512, 0.1907], ["O", "4e", 0.1935, 0.0311, 0.4698], ["O", "4e", 0.2928, 0.042, 0.0824], ["O", "4e", 0.3589, 0.1869, 0.7051], ["O", "4e", 0.4144, 0.6103, 0.1889], ["O", "4e", 0.4798, 0.7262, 0.4381]], "relaxed_in": "r²SCAN+U (U = 1.7 eV on Mn)", "starting_structure": "a calculated one from the Open Quantum Materials Database"}, "values": {"refractive_index_at_long_wavelengths": 1.59, "electronic_permittivity": 2.51, "refractive_index_at_589_nm": 1.6, "refractive_index_at_589_nm_by_polarisation": {"at 47° from a": 1.58, "along b": 1.59, "at 18° from c": 1.61}, "birefringence_at_long_wavelengths": 0.027, "birefringence_at_589_nm": 0.028, "abbe_number": 81, "onset_of_direct_absorption_at_1_per_μm_eV": 6.82, "onset_above_band_gap_eV": 0.01, "onset_of_direct_absorption_at_10_per_μm_eV": 8.64, "direct_absorption_at_589_nm_per_μm": 0, "efficiency_of_an_ideal_solar_cell_0.5_μm_thick_by_direct_absorption_percent": 0.0}, "ground_state": {"method": "r²SCAN+U", "program": "dft", "energy_above_hull_meV_per_atom": 0, "magnetic_order": "antiferromagnetic"}, "notes_on_the_results": {"notes": ["Every transition is moved up by 1.18 eV, which makes the least direct gap 6.82 eV, as in HSE06. That is also its band gap, to within 0.02 eV.", "The transition across r²SCAN+U's least direct gap, at the zone-boundary point k = (0, 0, 0.5), is weak: its Kane energy 2|p|²/m is 0.06 eV, as a mean over polarisations. That is summed over the 2 transitions within about 0.03 eV of the lowest. The first transition at that point whose mean Kane energy is 1 eV or more lies 3.03 eV higher.", "Some polarisation reaches 1 per μm at 6.82 eV, but from 6.89 to 7.28 eV none does, and only at 7.61 eV do they all. The first polarisation lies along c and the last along b, 90° apart. In between, the strongest absorption falls back to 0.00 per μm, at 7.05 eV.", "Up to 14 eV, the mean ε₂, smoothed, has a peak of 3.4 at 11.5 eV.", "A weaker band lies below the main absorption, and the onset at 1 per μm may be either's."]}, "run_times": {"this_property": ["HSE06 single point with band energies (46 atoms, 12 k-points, bands at 6 k-points, spin-polarised): 2.4 min on 16 vCPUs (AMD EPYC).", "r²SCAN+U single point with independent-particle optics, 2 runs (46 atoms, 72 k-points, spin-polarised): 2.3 min (1 k-point for the optics, 98 empty bands) and 31 min (144 empty bands) on 16 vCPUs (AMD EPYC).", "Together these used 9.6 vCPU-hours."]}}